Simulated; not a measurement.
{"formula": "HfS2", "space_group": "Fd-3m", "property": "quasiparticle band gap", "method": {"name": "G₀W₀ from r²SCAN, without phonons or spin–orbit coupling, but for the values that name the coupling", "program": "dft", "known_error": "In our tests on nine chalcogenides, nitrides and silicides of early transition metals, G₀W₀ from r²SCAN missed the measured gap by 0.15 eV on average, and was usually too wide."}, "notes": ["For the gap with spin–orbit coupling, each band edge is moved as the coupling moves it in r²SCAN.", "The DFT code gives the quasiparticle levels, and our own scripts extrapolate them in plane waves and k-points and interpolate them onto a denser mesh of k-points."], "structure": {"origin_choice": 2, "cell": {"a": 10.359}, "sites": [["Hf", "16c", 0, 0, 0], ["S", "32e", 0.246, 0.246, 0.246]], "relaxed_in": "r²SCAN", "starting_structure": "a calculated one from the Alexandria database"}, "values": {"band_gap_eV": 1.79, "gap_type": "direct", "valence_top_at": "Γ", "conduction_bottom_at": "Γ", "least_direct_gap_eV": 1.79, "numerical_error_eV": 0.06, "quasiparticle_weight_at_valence_top": 0.76, "quasiparticle_weight_at_conduction_bottom": 0.78, "gap_between_the_same_states_in_r²SCAN_eV": 0.95, "gap_between_the_same_states_with_bare_exchange_eV": 7.3, "band_gap_with_spin_orbit_eV": 1.74, "least_direct_gap_with_spin_orbit_eV": 1.74}, "measured": ["Measured on HfS2 (CdI2-type layered hexagonal, P-3m1): band gap 2.01 eV (single crystal, 300 K, optical absorption).", "Measured on HfS2 (C6): band gap 1.96 eV (indirect).", "Measured on HfS2 (P-3m1): band gap 1.9 eV."], "ground_state": {"method": "r²SCAN", "program": "dft", "energy_above_hull_meV_per_atom": 9, "band_gap_eV": 0.95, "band_gap_with_spin_orbit_eV": 0.9, "magnetic_order": "none"}, "notes_on_the_results": {"notes": ["On 64 k-points, with the screening and the empty bands cut off at 100 eV, G₀W₀'s gap is an unconverged 1.64 eV. Extrapolating the mesh, from 16 and 64 points, changes that by +0.02 eV. Extrapolating the basis, by runs with harder PAW files and cutoffs of up to 260 eV on a coarser mesh, and by a remainder that is fitted to higher cutoffs in small cells, changes it by +0.13 eV. The numerical error is about ±0.06 eV, mostly from the basis.", "The remaining notes are on the crystal's structure and ground state.", "The crystal lies 9 meV per atom above another structure of this formula, one from the Materials Project in space group P-3m1."]}, "run_times": {"this_property": ["G₀W₀@r²SCAN quasiparticle energies with their ground state, 4 runs (12 atoms): from 11 s (4 k-points, 707 bands, 100 eV screening cutoff) to 30 s (4 k-points, 1,414 bands, 165 eV screening cutoff) on 4 vCPUs (AMD EPYC), summing to 72 s.", "G₀W₀@r²SCAN quasiparticle energies with their ground state, 2 runs (12 atoms): 25 s (4×4×4 k-mesh, 707 bands, 100 eV screening cutoff) and 43 s (4 k-points, 2,722 bands, 260 eV screening cutoff) on 16 vCPUs (AMD EPYC).", "r²SCAN single point with band energies (12 atoms, 5×5×5 k-mesh, bands at 3 k-points): 7 s on 4 vCPUs (AMD EPYC).", "r²SCAN+SOC single point with band energies (12 atoms, 4×4×4 k-mesh, with a search for the band edges over many further k-points): 11 s on 16 vCPUs (AMD EPYC).", "Together these used 26 vCPU-minutes."]}}